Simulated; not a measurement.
{"material": "A free film of β (C2/m) Ga2O3 with (-201) faces, 6 layers of cations thick, in a 2×1 cell, at its crystal's own lattice, with 2 × (HF taken up) on each face of the cell", "series": ["A free film of β (C2/m) Ga2O3 with (-201) faces, 6 layers of cations thick, in a 2×1 cell, at its crystal's own lattice, with both faces ended alike. What changes is the ending.", "A free film of β (C2/m) Ga2O3 with (-201) faces, 6 layers of cations thick, in a 2×1 cell, at its crystal's own lattice, with n × (HF taken up) on each face of the cell. What changes is the number n."], "method": "Plane-wave PAW DFT in VASP 6.6.1, with static nuclei and a 600 eV cutoff, on a neutral periodic film of Ga24O36F4H4 with 14 Å of vacuum and a dipole correction. It was cut from the crystal's r²SCAN+rVV10 structure (indexed on a cell of 12.246, 3.042 and 5.813 Å at 90.0°, 103.8° and 90.0°), with a face of 6.084 × 7.527 Å at 78.3°. Energies are on a 2×2 k-mesh that is shifted off Γ. Levels are on a 3×2 one with Γ, which can miss a band's edge, and so are HSE06's energies, as differences from r²SCAN+rVV10's. One-shot HSE06 is HSE06's energy and levels on r²SCAN+rVV10's orbitals, without self-consistency. There is no vibrational energy, substrate or electrode. The learned potential PET-MAD, with an electrostatic term of ours, relaxed 589 arrangements of a face on 1 cut of the crystal, with the inside held, and then 48 whole films. With its steps, r²SCAN+rVV10 relaxed 3 structures, and this is the lowest that keeps the phase. The others ended +0.04 and +0.21 eV from it. No larger cell was searched, and no other phase unless the film fell into it. Its cations were cut only as they can be in the face's smallest cell. Every atom was free, with no symmetry. The other functionals' values are single points on that structure and on its crystal's. By our own marks, a film keeps its phase if at most a twentieth of its middle layers' bonds break, as few are new, and as vectors they lie within 0.35 Å of the crystal's on average. A bond that moves by over 1.2 Å counts as broken.", "known_errors": ["We have no measured energy for this sort of ending.", "The crystals' ionisation energies in HSE06, one-shot or self-consistent, against 9 from photoemission on oxides and GaN: 7% off on average (our mark is 10%), and 3 are too large in size; the changes between them are 71% off (mark 50%), and 24 of 27 go the right way. This missed our marks.", "A search with twice the effort, from another seed, found a lower form, by over 0.02 J/m², in 3 of 34 films with an ending or moved ions that keep their phase. The largest gain was 0.09 J/m², or 8% of their mean surface energy.", "The records give the forms so found, but a film with no such start may have missed as much.", "With hydrogen on the faces, the levels depend on which of several nearly tied arrangements is lowest. In 33 of our first 94 watered films with several forms, those within 0.1 eV of each other differed by over 0.5 eV in the vacuum's step, and by up to 1.9 eV, or 30% of an ionisation energy.", "In PBEsol, Quantum ESPRESSO's energies for each area differ from VASP's by 1.1% on average, in 82 of our bare films.", "On average over the 11 of our bare Ga2O3 films that had both, one-shot HSE06 differs from self-consistent HSE06 by 0.3% in the energy for each area, +0.09 eV (+1.2%) in the ionisation energy and +0.02 eV (+0.5%) in the gap."], "thickness_at_the_crystal's_density_nm": 1.41, "r²SCAN+rVV10_phase": "Of the 56 bonds that its middle has as cut, it has broken 0, and it has made 0 new. As vectors they lie 0.03 Å from the crystal's. The coordination there is 4.9. So it keeps its phase.", "energies": {"about": "The film's energy over that of its crystal and the gases, for the area of its two faces, so it's their mean. The cell takes up 4 HF, as free molecules at 0 K.", "surface_energy_J_per_m2": {"r²SCAN+rVV10": -0.063, "r²SCAN": -0.214, "PBEsol": -0.169, "LDA": -0.192, "one-shot HSE06": -0.194}, "the_compound's_usual_phase": "β (C2/m)", "the_film's_energy_over_that_phase's_crystal_and_the_gases_meV_per_cation": {"r²SCAN+rVV10": -14.6, "r²SCAN": -49.9, "PBEsol": -39.5, "LDA": -44.8, "one-shot HSE06": -45.2}, "coverage": "4.46 × (HF taken up) per nm²", "energy_of_the_change_from_the_bare_film_eV": {"for": "each (HF taken up)", "r²SCAN+rVV10": -1.894, "r²SCAN": -1.811, "PBEsol": -1.517, "LDA": -1.773, "one-shot HSE06": -1.595, "methods_agree_on_the_sign": "yes"}}, "r²SCAN+rVV10_stress": {"about": "The film's stress beyond its crystal's, as the mean of its two faces. It's positive where a face would shrink, and x is along the cell's first axis.", "surface_stress_N_per_m": {"xx": 3.74, "yy": 0.36, "xy": 0.01}}, "levels_eV": {"the_top's_vacuum_over_the_bottom's": {"r²SCAN+rVV10": 0.0, "r²SCAN": 0.0, "PBEsol": 0.0, "LDA": 0.0}, "about_the_edges": "Against the vacuum beside each face. The film's own edges are its last filled and first empty levels, wherever in the film they lie. The crystal's edges are those of the bulk, placed by the mean potential at the middle layers' cations, so they leave out surface states and confinement.", "the_film's_own_edges": {"r²SCAN+rVV10": {"top": {"ionisation_energy": 7.11, "electron_affinity": 3.86}, "bottom": {"ionisation_energy": 7.11, "electron_affinity": 3.86}, "gap": 3.25}, "one-shot HSE06": {"top": {"ionisation_energy": 7.96, "electron_affinity": 3.54}, "bottom": {"ionisation_energy": 7.96, "electron_affinity": 3.55}, "gap": 4.42}}, "the_crystal's_edges": {"r²SCAN+rVV10": {"top": {"ionisation_energy": 7.08, "electron_affinity": 4.14}, "bottom": {"ionisation_energy": 7.08, "electron_affinity": 4.14}, "gap": 2.94}, "one-shot HSE06": {"top": {"ionisation_energy": 7.93, "electron_affinity": 3.81}, "bottom": {"ionisation_energy": 7.93, "electron_affinity": 3.81}, "gap": 4.12}}, "change_in_the_crystal's_ionisation_energy_from_the_bare_film_as_the_faces'_mean": {"r²SCAN+rVV10": -1.24, "one-shot HSE06": -1.24, "methods_agree_on_the_sign": "yes"}}, "r²SCAN+rVV10_structure": {"about": "Coordinations are Hoppe's effective ones, with their weighted bond lengths. An anion's charge is Bader's, with its hydrogens'. A face's anions are those down to 1.2 Å under its outer layer of cations.", "space_group_within_0.05_A": "P-1", "its_cut_leaves_two_like_faces": true, "the_crystal": {"coordination": 4.9, "bond_A": 1.931, "bader_charge_e": 1.96, "anions": ["8 O on 3 cations at 1.89 Å, -1.30 e", "4 O on 4 cations at 2.01 Å, -1.31 e"]}, "layers_of_cations_from_the_top": {"coordination": [5.2, 4.8, 4.9, 4.9, 4.8, 5.2], "bond_A": [1.961, 1.916, 1.933, 1.933, 1.916, 1.961], "bader_charge_e": [1.99, 1.96, 1.95, 1.95, 1.96, 1.99]}, "each_face's_anions_and_any_foreign_ones_inside": {"top": ["1 F on 2 cations at 2.03 Å, -0.77 e", "1 F on 3 cations at 2.09 Å, -0.78 e", "4 O on 3 cations at 1.91 Å, -1.29 e", "1 OH on 2 cations at 2.00 Å, -0.64 e", "1 OH on 3 cations at 2.06 Å, -0.65 e"], "bottom": ["1 F on 2 cations at 2.03 Å, -0.77 e", "1 F on 3 cations at 2.09 Å, -0.78 e", "4 O on 3 cations at 1.91 Å, -1.29 e", "1 OH on 2 cations at 2.00 Å, -0.64 e", "1 OH on 3 cations at 2.06 Å, -0.65 e"]}, "cell_A": [[6.084, 0.0, 0.0], [1.521, 7.371, 0.0], [0.0, 0.0, 30.8]], "fractional_positions": {"H": "0.0236 0.9039 0.7731; 0.4275 0.2872 0.7149; 0.4716 0.1204 0.2851; 0.8748 0.5037 0.2269", "O": "0.0522 0.7923 0.7569; 0.5995 0.6038 0.6967; 0.1001 0.6036 0.6941; 0.7632 0.9562 0.6843; 0.2595 0.9578 0.6842; 0.4294 0.2881 0.6836; 0.7063 0.1865 0.6204; 0.2014 0.1871 0.6202; 0.8717 0.5088 0.6185; 0.3756 0.5087 0.6172; 0.5379 0.8510 0.6116; 0.0381 0.8499 0.6111; 0.4784 0.0892 0.5406; 0.9778 0.0892 0.5404; 0.1426 0.4317 0.5339; 0.6429 0.4310 0.5338; 0.8110 0.7567 0.5327; 0.3115 0.7573 0.5325; 0.5876 0.6503 0.4675; 0.0881 0.6508 0.4673; 0.2561 0.9766 0.4662; 0.7564 0.9759 0.4661; 0.9212 0.3184 0.4597; 0.4205 0.3184 0.4594; 0.8610 0.5577 0.3889; 0.3611 0.5565 0.3884; 0.5235 0.8988 0.3828; 0.0274 0.8987 0.3815; 0.6976 0.2205 0.3799; 0.1928 0.2210 0.3796; 0.4697 0.1194 0.3164; 0.6394 0.4498 0.3158; 0.1357 0.4513 0.3157; 0.7989 0.8039 0.3059; 0.2994 0.8037 0.3034; 0.8464 0.6153 0.2431", "F": "0.5446 0.8198 0.7549; 0.9279 0.2874 0.6848; 0.9711 0.1202 0.3152; 0.3538 0.5881 0.2450", "Ga": "0.3124 0.7432 0.7160; 0.8177 0.7408 0.7160; 0.4898 0.0455 0.6536; 0.9888 0.0451 0.6526; 0.6421 0.4277 0.6517; 0.1463 0.4269 0.6505; 0.8162 0.7346 0.5930; 0.3173 0.7357 0.5927; 0.6991 0.2063 0.5598; 0.1987 0.2059 0.5594; 0.3709 0.5191 0.5004; 0.8708 0.5193 0.5004; 0.0282 0.8883 0.4997; 0.5281 0.8885 0.4996; 0.7003 0.2018 0.4406; 0.1998 0.2013 0.4402; 0.5817 0.6718 0.4073; 0.0828 0.6730 0.4070; 0.7528 0.9806 0.3496; 0.2570 0.9799 0.3483; 0.9101 0.3624 0.3474; 0.4090 0.3620 0.3464; 0.5864 0.6644 0.2840; 0.0812 0.6667 0.2839"}}, "run_times": ["a crystal's r²SCAN+rVV10 relaxation in VASP, with steps from PET-MAD (10 atoms): 616 s on 16 vCPUs (AMD EPYC).", "a search of the faces with the learned potential PET-MAD, 5 runs (30 to 68 atoms): 102 to 260 s each on 16 vCPUs (AMD EPYC, Intel Xeon).", "a film's r²SCAN+rVV10 relaxation in VASP, with steps from PET-MAD (30 atoms): 1,160 s on 16 vCPUs (Intel Xeon).", "a film's r²SCAN+rVV10 relaxation in VASP, with steps from PET-MAD, 3 runs (68 atoms): 979 to 2,190 s each on 32 vCPUs (AMD EPYC, Intel Xeon).", "relaxations with the learned potential PET-MAD (68 atoms): 31 s on 8 vCPUs (Intel Xeon).", "a film's single points in VASP, in r²SCAN+rVV10, r²SCAN, PBEsol and the LDA, with Bader's charges by critic2 (68 atoms): 2,155 s on 32 vCPUs (Intel Xeon).", "a film's one-shot HSE06 single point in VASP, after one in r²SCAN+rVV10 (68 atoms): 901 s on 32 vCPUs (AMD EPYC).", "a crystal's single points in VASP, in r²SCAN+rVV10, r²SCAN, PBEsol and the LDA, with Bader's charges by critic2, 2 runs (10 to 20 atoms): 281 to 570 s each on 16 vCPUs (AMD EPYC, Intel Xeon).", "a crystal's one-shot HSE06 single point in VASP, after one in r²SCAN+rVV10, 3 runs (10 to 20 atoms): 211 to 609 s each on 16 vCPUs (AMD EPYC, Intel Xeon).", "a film's single points in VASP, in r²SCAN+rVV10, r²SCAN, PBEsol and the LDA, with Bader's charges by critic2 (30 atoms): 724 s on 16 vCPUs (AMD EPYC).", "a film's one-shot HSE06 single point in VASP, after one in r²SCAN+rVV10 (30 atoms): 759 s on 16 vCPUs (AMD EPYC).", "a crystal's single points in VASP, in r²SCAN+rVV10, r²SCAN, PBEsol and the LDA, with Bader's charges by critic2 (10 atoms): 376 s on 8 vCPUs (Intel Xeon).", "a molecule's r²SCAN+rVV10 relaxation in VASP, and its single points in the other functionals (2 atoms): 496 s on 16 vCPUs (AMD EPYC)."]}